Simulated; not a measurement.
{"fragment": "SiH3SiH2SiH2", "formula": "Si3H7", "covered_by": "PF3*, 3 in the cell, or 3.1 a nm²", "face": "CsCl-type RuSi(110)", "about": "Part of a network of reactions for the thermal atomic layer deposition of RuSi on itself. The slab was cut from the crystal at rev-vdW-DF2's lattice (a = 2.931 Å), and is 6.3 Å thick, with its lowest 50% of atoms held and Ru and Si outermost. In rev-vdW-DF2 it had the lowest surface energy of 8 endings of 5 low-index faces that aren't polar, each in its smallest cell, at chemical potentials midway between those of the film's equilibria with its two neighbouring solids. In rev-vdW-DF2's tests of this slab with Cl, CO and an adatom, a finer k-mesh than the energies' moved an energy of adsorption by up to 0.03 eV (1.5%), a wider cell (where the site was the same) by 0.02 eV (1.1%), and more held layers by 0.04 eV (2.2%), where the percentages are of those energies' mean size. The film is taken to be this form of the crystal, though it may grow in another, or be amorphous.", "method": "Plane-wave PAW DFT in our DFT code. rev-vdW-DF2 made the structures and vibrations, from starts that learned potentials proposed, and r²SCAN+rVV10, optB88-vdW and RPBE are single points on those structures. optB88-vdW is close kin to rev-vdW-DF2, so their agreement shows little. RPBE has no dispersion, so it binds large fragments too weakly, to the slab and to each other. A star marks what is adsorbed. Energies are electronic, with no zero-point energy unless they say so. PET-MAD ran with D3 dispersion. The slab is Ru32Si32, with its lowest 32 atoms held, in a cell of 0.97 nm² by 22.5 Å, with a dipole correction. Its k-mesh is 2×2 shifted for structures and 3×3 for energies, which are extrapolated from a Gaussian smearing of 0.2 eV. Each energy had a search for lower electronic states. rev-vdW-DF2's also tested for a magnet, and the other methods have spin only where it found one. In a bond or a structure the slab's atoms are marked (s) and the layer's (l), and z is from the slab's highest atom under the layer alone. Atoms count as bonded within 1.22 times the sum of their covalent radii plus 0.1 Å, and hollows of different stacking aren't told apart. Wavenumbers are with the slab held still, so by the reduced mass the stretch of a bond to one of its atoms is too low, by up to about half where that atom is much the lighter. The layer is held still too, so the stretch of a heavy atom's bond to one of its light atoms can be several times too low. The layer's copies are spectators, and whatever the equation names is added to them. Every structure has that same count, which stay whole on the slab but are arranged anew, and its energy is taken against the layer alone, as its own search arranged it, which needn't be the lowest way. What is added can squeeze the spectators into the rest of a small cell, which can cost more than on a wide face at this coverage. Only a metal atom that is added, bare or in a complex, may bond to spectators, and not if one of its ligands is their like. Any other bond to one counts as another species, and so as another step. Whether such a layer would form, or last at a process's temperature, isn't tested here.", "the_layer_alone_in_rev-vdW-DF2": {"copies_by_their_bonds": {"P to 1 Ru": 3}}, "known_errors": ["Against 9 binding energies of H, O and small molecules on Ru, Rh and Ir, derived from measurements, the mean absolute error was 0.33 eV (29% of the mean size) in rev-vdW-DF2, 0.49 (43%) in r²SCAN+rVV10, 0.33 (29%) in optB88-vdW and 0.29 (25%) in RPBE. In rev-vdW-DF2, all of them were too strong. RPBE's error is mostly that of NH₃ and two alkanes, which it binds too weakly or not at all. In rev-vdW-DF2, 7 differences between them of over 0.2 eV (0.61 on average) were 25% off, and 100% had the right sign. So rev-vdW-DF2 missed our pass mark (0.2 eV and 25%, with differences under 50% off and 85% right in sign). Trends between faces are barely tested. No measured case had a halogen, a precursor or a large ligand, or was on Mo or a compound.", "That check is of clean faces. Among spectators only two values were checked, water's binding among O on Ru and CO's barrier to burning among O on Rh (with 0.44 of a layer, against the measured 0.5), and the mean absolute error was 0.18 eV (20% of the mean size) in rev-vdW-DF2, 0.33 (37%) in r²SCAN+rVV10, 0.18 (21%) in optB88-vdW and 0.27 (30%) in RPBE. These are too few for a pass.", "A lower arrangement may exist. A fragment that is no step's reactant has seldom had such a start.", "Of 161 random states and tops on covered faces, a search twice as long from another seed found one lower by over 0.1 eV for 29 (18%), by 1.12 eV at most, and only a higher one for 25. It found one for 1 of the 2 that had none.", "In 14 random cases with no spin in the narrower cells, VASP's r²SCAN+rVV10 gave the saddles' heights over their two ends within 0.008 eV of this program's on average (1.0% of their mean size), and 0.04 eV at worst."], "search": "The learned potential PET-MAD relaxed 72 starts, and then 32 changes to the lowest. Some were set aside, as a spectator broke up (13 starts); a spectator rose out of contact with the slab (11 starts); it broke up (9 starts). Another learned potential relaxed the lowest again. DFT relaxed 3 of the proposed structures.", "reaction": "3 SiH4(g) → SiH3SiH2SiH2* + 2.5 H2(g)", "its_energy_eV": {"covered": {"rev-vdW-DF2": -2.22, "r²SCAN+rVV10": -2.51, "optB88-vdW": -1.77, "RPBE": 0.01, "range": "2.52 eV, 155% of their mean size (0.74 eV without RPBE)", "signs": "too near zero to tell"}, "clean": {"rev-vdW-DF2": -3.32, "r²SCAN+rVV10": -3.55, "optB88-vdW": -2.93, "RPBE": -1.91}}, "rise_from_the_clean_face_eV": {"rev-vdW-DF2": 1.11, "r²SCAN+rVV10": 1.04, "optB88-vdW": 1.16, "RPBE": 1.92, "range": "0.88 eV, 67% of their mean size (0.12 eV without RPBE)", "signs": "agree"}, "in_rev-vdW-DF2": {"bonded": "Si to 2 Ru and 1 Si (×2); H to 1 Ru (×3); Si to 2 Ru", "bonded_on_the_clean_face": "Si to 2 Ru (×3); H to 1 Ru", "bonds_to_the_slab_Å": {"Si1–Ru(s)": [2.45, 2.74], "Si1–Si(s)": [2.52], "H3–Ru(s)": [1.84], "Si4–Ru(s)": [2.44, 2.63], "Si4–Si(s)": [2.52], "H6–Ru(s)": [1.75], "Si7–Ru(s)": [2.41, 2.56], "H9–Ru(s)": [1.73]}, "own_bonds_Å": {"Si1–H2": 1.5, "Si1–H3": 1.62, "Si1–Si4": 2.48, "Si4–H5": 1.5, "Si4–H6": 1.69, "Si4–Si7": 2.83, "Si7–H8": 1.49, "Si7–H9": 1.69, "Si7–H10": 1.5}, "bader_charge_e": 0.43, "bader_charges_e": {"Si1": 1.23, "Si4": 1.16, "Si7": 1.89}, "work_function_eV": {"the_layer_alone": 5.3, "with_it": 4.96}, "wavenumbers_cm-1": "145 156 172 207 231 267 296 302 321 340 389 453 511 528 532 595 597 629 672 945 1207 1211 1266 1506 1522 1567 2070 2106 2109 2195", "to_the_nearest_spectators_Å": ["H3–F(l) 2.39", "H9–P(l) 2.79", "Si1–F(l) 2.99"], "structure_Å": "Si1 0.00 0.00 1.80; H2 -0.39 0.53 3.14; H3 -1.21 -1.07 1.59; Si4 1.93 -1.55 1.83; H5 2.35 -1.99 3.20; H6 3.40 -0.74 1.60; Si7 0.96 -4.21 1.94; H8 1.87 -4.83 2.94; H9 0.03 -5.57 1.62; H10 -0.09 -3.50 2.75; Si(s) 0.95 -0.84 -0.39; Ru(s) 0.00 1.39 -0.23; Ru(s) -1.64 -0.91 -0.20; Ru(s) 1.79 -3.11 -0.04; Ru(s) 3.51 -0.80 -0.14; Ru(s) 0.19 -5.52 -0.11; F(l) -3.26 -1.37 2.76; P(l) -1.36 -7.92 2.22; F(l) 2.16 1.86 2.69"}, "run_times": ["a search for a fragment's layers with the learned potential PET-MAD (96 atoms): 1,677 s on 16 vCPUs (AMD EPYC).", "anneals by molecular dynamics, and relaxations with a learned potential, and not DFT (76 atoms): 158 s on one shared H100.", "relaxations with a learned potential, and not DFT, 2 runs (76 to 86 atoms): 1 to 2 s each on one shared H100.", "rev-vdW-DF2 relaxation of a slab in our DFT code, 8 runs (76 to 86 atoms): 51 to 229 s each on 16 vCPUs (AMD EPYC, Intel Xeon).", "rev-vdW-DF2 single point on a slab in our DFT code, with a search for lower electronic states, 3 runs (76 to 86 atoms): 17 to 224 s each on 16 vCPUs (AMD EPYC).", "a search for a fragment's poses with the learned potential PET-MAD (74 atoms): 651 s on 16 vCPUs (AMD EPYC).", "a search for a fragment's poses among spectators with the learned potential PET-MAD (86 atoms): 349 s on 16 vCPUs (AMD EPYC).", "r²SCAN+rVV10 single point on a slab in our DFT code, with a search for lower electronic states, 2 runs (76 to 86 atoms): 117 to 152 s each on 16 vCPUs (AMD EPYC).", "optB88-vdW single point on a slab in our DFT code, with a search for lower electronic states, 2 runs (76 to 86 atoms): 45 to 138 s each on 16 vCPUs (AMD EPYC, Intel Xeon).", "RPBE single point on a slab in our DFT code, with a search for lower electronic states, 2 runs (76 to 86 atoms): 20 to 33 s each on 16 vCPUs (AMD EPYC).", "rev-vdW-DF2 force constants of an adsorbate by finite differences in our DFT code, 2 runs (86 atoms): 373 to 553 s each on 16 vCPUs (Intel Xeon)."]}